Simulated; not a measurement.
{"property": "adsorption energy", "adsorbate": "CH3F", "adsorbate_name": "fluoromethane", "adsorbate_formula": "CH3F", "surface": "bare NiSi(010), in the setting Pnma, whose b is the shortest axis", "series": ["Adsorption of the fluoromethanes on bare NiSi(010), in the setting Pnma, whose b is the shortest axis, changing the number of F", "Adsorption of compounds of C on bare NiSi(010), in the setting Pnma, whose b is the shortest axis, changing the ligands", "Adsorption of CH3F on bare silicides and aluminides, changing the compound"], "definition": "The energy of the slab with one adsorbate, less those of the relaxed clean slab and the free adsorbate, so that a negative one means binding. It has no zero-point, thermal or spin–orbit term.", "method": "Plane-wave PAW DFT, with a dipole correction and Gaussian smearing of 0.2 eV, extrapolated to none. r²SCAN+rVV10 relaxed the slabs at a cutoff of 570 eV with a shifted 2×2 mesh, and their energies are single points with a shifted 3×3 mesh. rev-vdW-DF2 and vdW-DF2 each relaxed the lowest structure and its references again, with no search of its own (so a looser form may be lower in it) and with the slab scaled to its own lattice, at 510 eV (570 for vdW-DF2). The free adsorbate is in a box, at Γ with 0.01 eV of smearing. The DFT code's cutoffs are the middle of a smooth edge, and its single points have its search for lower electronic states. The slab's runs have no spin.", "slab": "The slab was cut from the bulk crystal, with 5 atomic layers. The lowest 2 are held at the bulk's places. Its cell has 40 Ni and 40 Si, and one adsorbate on one side, which is 0.89 per nm².", "search": "The learned potential PET-MAD with D3 and another learned potential proposed poses from 208 starts and 48 further moves. DFT took a few steps in 10 trials, and went on to relax 4. The search was for the whole molecule, and didn't look for its reactions, whose products may lie much lower. Starts were put in contact, so a barrier may lie between the gas and a structure here.", "known_errors": "This sort of face wasn't checked against measurements. On others r²SCAN+rVV10 mostly bound small adsorbates too strongly, with mean errors of 23% for atoms, radicals and CO on bare metals, 31% for other molecules there and 41% on bare conducting compounds. Against the RPA on its own structures, on Cu, Ru, Mo and TiN, r²SCAN+rVV10 bound molecules more strongly by 0.42 eV on average (44%, in 38 cases), and atoms and radicals by 0.45 eV (12%, in 17). rev-vdW-DF2 did so by 21% and 13%. In 70 random cases, two searches that were at least as thorough as this one differed by over 0.05 eV in five (by up to 1.2 eV, or about 50%), and in a sixth only one of them found a minimum with the molecule whole. So a lower structure is missed in a few per cent or more. In 25 cases, 1.3 to 2 times the area moved the energy by 0.02 eV on average (1%), and 0.19 at most. On ten metallic faces two more held layers moved CO's and O's energies by 0.06 eV on average (2%), and by 0.13 at most.", "notes": ["This five-layer slab takes a (1×2) distortion of up to 0.5 Å, which is calculated and not a measured one, and an adsorbate can change it.", "The energies here count from a higher, metastable form."], "adsorption_energy_eV": {"r²SCAN+rVV10": -0.37, "rev-vdW-DF2": -0.21, "vdW-DF2": -0.21}, "agreement": "The 3 functionals agree on the sign. They span 0.16 eV, or 43% of r²SCAN+rVV10's value.", "in_r²SCAN+rVV10": {"geometry": {"about": "A bond here is a distance within 0.4 Å of the sum of two covalent radii, or 0.3 Å with H, and a partial one within about 0.7 Å.", "binding": "Its F is near enough to the surface's Ni for a long or partial bond.", "bonds_to_the_surface": {"adsorbate F (which had bonds to 1 C) to surface Ni": {"ang": [2.3], "bond_index_ICOBI": [0.07]}}, "height_of_its_lowest_F_over_the_outermost_Ni_and_Si_ang": 2.24, "its_most_changed_bonds_free_and_adsorbed_ang": {"C–F": [[1.386, 1.412]], "C–H": [[1.09, 1.088], [1.09, 1.089], [1.091, 1.09]]}, "largest_move_in_the_slab_but_for_H_ang": {"Ni": 0.1}, "shortest_distance_to_its_periodic_images_ang": 8.54}, "parts_of_the_energy_eV": {"straining_the_slab": 0.02, "straining_the_adsorbate": 0.01, "joining_the_two_in_those_shapes": -0.4}, "rVV10's_term_within_the_whole_eV": -0.15, "bader_charges_e": {"net_on_the_adsorbate's_atoms": -0.03, "at_its_closest_bonds_before_and_after": {"adsorbate F (which had bonds to 1 C)": [-0.67, -0.69], "surface Ni": [-0.53, -0.37]}}, "dipole_of_the_free_adsorbate_debye": 1.76, "work_function_clean_and_covered_eV": [4.81, 4.19], "d_band_centre_of_the_clean_site_from_the_fermi_level_eV": {"Ni": -1.97}, "vibrations": {"about": "Harmonic and unscaled. The slab is fixed. Modes against the surface are rough, and those under 100 cm⁻¹ aren't listed.", "free_per_cm": [3110, 3108, 3020, 1490, 1489, 1478, 1195, 1195, 1053], "adsorbed_per_cm": [3144, 3128, 3029, 1477, 1474, 1459, 1183, 1179, 972, 161, 116, 105], "change_of_zero_point_energy_on_adsorption_eV": 0.03}, "structure": {"about": "In Å, from the slab's nearest atom, with z along the outward normal.", "cell_ang": [[10.179, 0.0, 0.0], [0.0, 11.095, 0.0], [0.0, 0.0, 24.0]], "adsorbate": ["C -1.01 -0.21 3.08", "H -1.99 -0.54 2.72", "H -1.10 0.32 4.02", "H -0.32 -1.05 3.15", "F -0.49 0.70 2.13"], "nearest_atoms_of_the_slab": ["Ni 0.00 0.00 0.00", "Ni -2.52 -0.74 -0.19", "Si 1.72 1.45 -0.12", "Si -0.72 -2.23 -0.11", "Si -3.38 1.44 -0.09", "Si -1.45 0.87 -1.52", "Ni 0.12 2.54 -1.47", "Ni 2.60 -0.71 -0.18", "Si -3.25 -3.26 -0.10", "Si -0.83 4.19 -0.06"]}}, "as_the_other_functionals_relaxed_it": {"rev-vdW-DF2": {"lattice_longer_by_percent": 0.9, "binding": "No atom of it is within bonding distance of the surface, and it has no ordinary hydrogen bond.", "distance_from_its_F_to_Ni_ang": 2.63, "clean_slab's_largest_move_from_r²SCAN+rVV10's_scaled_one_ang": 0.5}, "vdW-DF2": {"lattice_longer_by_percent": 4.0, "binding": "No atom of it is within bonding distance of the surface, and it has no ordinary hydrogen bond.", "distance_from_its_F_to_Ni_ang": 2.89, "clean_slab's_largest_move_from_r²SCAN+rVV10's_scaled_one_ang": 0.5}}, "orbital_levels_from_the_vacuum_eV": {"about": "An empty level within 1.2 eV of the vacuum is left out.", "r²SCAN+rVV10": {"free_adsorbate": {"highest_filled": -8.42}}}, "runs_below": "They are those on the slab with its adsorbate, and any that ran out of memory. The references' had like inputs, and are left out with their warnings. The first steps were stopped after six on purpose, which the DFT code can call a failure.", "run_times": ["relaxations with a learned potential, and not DFT (85 atoms): 29 s on one shared H100.", "search for poses with the learned potential PET-MAD-S 1.6.0 and D3 (85 atoms): 1,183 s on 16 vCPUs (AMD EPYC).", "r²SCAN+rVV10 first steps from several poses in the DFT code, 3 runs (85 atoms): 641 to 1,448 s each on 8 vCPUs (Intel Xeon).", "r²SCAN+rVV10 relaxation, 3 runs (85 atoms): 56 to 243 s each on 8 vCPUs (AMD EPYC, Intel Xeon).", "r²SCAN+rVV10 forces at displaced structures, for vibrations, in the DFT code (85 atoms): 4,774 s on 8 vCPUs (Intel Xeon).", "r²SCAN+rVV10 single point, 4 runs (85 atoms): 285 to 1,750 s each on 8 vCPUs (AMD EPYC, Intel Xeon).", "rev-vdW-DF2 relaxation (85 atoms): 794 s on 8 vCPUs (Intel Xeon).", "rev-vdW-DF2 single point (85 atoms): 157 s on 8 vCPUs (Intel Xeon).", "vdW-DF2 relaxation (85 atoms): 452 s on 8 vCPUs (AMD EPYC).", "vdW-DF2 single point (85 atoms): 76 s on 8 vCPUs (AMD EPYC)."]}